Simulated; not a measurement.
{"material": "amorphous Si₆₀Zn₄₀ oxide", "family": "silicate glasses and oxynitrides", "design": {"base": "Zn", "second": "Si", "second_percent": 60, "third": null, "third_percent": 0, "fourth": null, "fourth_percent": 0, "nitrogen": 0}, "nominal_atomic_percent": {"O": 61.54, "Si": 23.08, "Zn": 15.38}, "method": "One cell of this glass, which learned potentials quenched from the melt and DFT then relaxed. One cell's values scatter about the glass's. Springs kept the hot anions from pairing. So fast a quench leaves more disorder than a real glass has, and the composition may really crystallise or unmix. VASP then calculated the cells in r²SCAN+rVV10 at one k-point, without spin. A cell counts as relaxed if no force is over 0.15 eV/Å. A learned potential proposes how the ions follow a strain or a field, and directions in which it slides are pinned. That can leave one cell's modulus a fifth too high. The moduli are Voigt's averages, an upper bound. Neighbours are counted within 1.32 times the cation's usual distance to its three nearest anions, and their means are over the cations. The mean bond length averages each kind of bond's median. The formation energy is from the elements' crystals and molecules, whose runs had their own cutoff and k-meshes, with no correction. The electrons' responses are plain r²SCAN's. The spectrum is of independent electrons on a finer mesh, with the empty bands raised by HSE06's shift. Tauc's line is fitted where α is 30,000 to 200,000 per cm, and no gap is given where it ends well below the cells' lowest transitions. The index is at 633 nm, from ε∞ in a finite field, with that spectrum's dispersion.", "check_against_measurements": {"summary": "Against measurements on dense films and bulk glasses of oxides and oxynitrides, this method's mean error, and its root-mean-square error in a change, were: density 1% low and 5% (45 cases); Young's modulus 18% low and 21% (29 cases); index 1% high and 3% (34 cases); dielectric constant κ 3% low and 37% (76 cases); Tauc gap 13% low and 23% (31 cases, and 1 with no value). Over amorphous materials of all sorts, they were 1% high and 2% for 50 bond lengths, and 1% high and 13% for 53 coordination numbers. No formation energy or thermal conductivity was compared.", "properties": {"density": {"bar": "met", "least_change_taken_as_resolved": "12%"}, "Young's modulus": {"bar": "missed, with an error in a change of 21% (23% among films), against a bar of 11% and 64% for predicting no change", "least_change_taken_as_resolved": "26%"}, "refractive index": {"bar": "missed, with an error in a change of 4.1% among films, against a bar of 3.5% and 19% for predicting no change", "least_change_taken_as_resolved": "7%"}, "dielectric constant κ": {"bar": "missed, with an error in a change of 37% (45% among films), against a bar of 15% and 90% for predicting no change", "least_change_taken_as_resolved": "57%"}, "Tauc gap": {"bar": "missed, with an error in a change of 23%, against a bar of 9% and 39% for predicting no change", "least_change_taken_as_resolved": "26%"}, "mean bond length": {"bar": "missed, with an error in a change of 2.7% among films, against a bar of 2% and 22% for predicting no change", "least_change_taken_as_resolved": "4%"}, "mean coordination number": {"bar": "missed, with an error in a change of 13% (15% among films), against a bar of 10% and 69% for predicting no change", "least_change_taken_as_resolved": "17%"}}}, "atoms_in_the_cell": {"O": 61, "Si": 23, "Zn": 15}, "density_g_per_cm3": 3.285, "youngs_modulus_gpa": 71.201, "mean_coordination": 4.053, "mean_bond_length_angstrom": 1.776, "formation_energy_ev_per_atom": -2.53, "static_dielectric_constant": 6.75, "refractive_index": 1.615, "bulk_modulus_gpa": 49.464, "shear_modulus_gpa": 28.252, "electronic_dielectric_constant": 2.568, "hse06_gap_between_levels_at_gamma_ev": 4.96, "failures": [], "structure_from_the_learned_potential": {"cubic_cell_side_angstrom": 11.057, "positions_angstrom": {"O": [[2.727, 7.965, 3.913], [4.01, 2.204, 1.532], [7.113, 1.047, 0.744], [10.275, 0.395, 7.133], [2.766, 0.715, 10.803], [6.881, 3.359, 5.193], [9.22, 4.567, 4.785], [10.741, 5.04, 1.432], [6.378, 7.892, 3.678], [10.879, 0.137, 2.362], [3.02, 9.092, 0.014], [6.437, 1.679, 3.229], [9.276, 2.798, 7.525], [8.401, 1.242, 5.101], [3.676, 4.347, 5.784], [6.934, 5.927, 5.39], [7.349, 10.2, 7.741], [6.903, 9.494, 1.636], [0.528, 8.592, 2.741], [3.704, 9.576, 5.91], [4.639, 8.083, 1.757], [6.681, 8.407, 6.187], [2.273, 6.962, 1.56], [8.238, 4.823, 0.562], [9.893, 6.733, 10.592], [2.324, 10.461, 2.091], [9.369, 8.62, 8.77], [6.837, 3.969, 9.185], [0.446, 7.051, 8.485], [5.667, 4.4, 1.111], [6.857, 6.861, 1.303], [4.789, 2.432, 10.145], [2.045, 7.525, 6.386], [4.801, 10.634, 8.132], [3.97, 6.535, 10.753], [6.467, 10.201, 10.193], [4.769, 10.819, 1.052], [0.703, 2.712, 6.003], [1.153, 10.507, 4.511], [4.853, 3.046, 7.607], [1.558, 2.144, 2.132], [2.486, 3.467, 10.889], [6.651, 1.397, 8.717], [3.112, 7.738, 8.696], [10.141, 4.232, 9.981], [8.828, 6.256, 8.169], [2.328, 3.811, 7.933], [3.124, 4.265, 2.749], [3.145, 1.985, 4.197], [4.288, 5.486, 8.3], [0.582, 2.098, 8.643], [5.838, 0.917, 5.672], [1.357, 9.518, 8.093], [4.533, 7.087, 5.443], [9.546, 0.775, 9.506], [10.508, 2.624, 3.505], [5.821, 7.559, 9.003], [7.329, 4.889, 3.018], [10.407, 2.161, 0.81], [2.605, 1.316, 6.947], [1.027, 5.994, 3.76]], "Si": [[2.959, 2.647, 2.752], [11.028, 1.766, 2.254], [6.133, 7.302, 5.169], [1.547, 2.513, 7.376], [10.085, 1.607, 8.243], [9.78, 5.231, 0.176], [3.247, 8.11, 5.435], [6.264, 10.879, 8.741], [6.337, 10.67, 0.671], [5.852, 2.785, 8.924], [1.537, 7.341, 3.0], [6.22, 8.101, 2.101], [3.458, 7.712, 0.74], [7.614, 4.687, 4.602], [1.696, 7.919, 7.94], [4.424, 6.873, 9.114], [6.895, 1.772, 4.723], [9.926, 7.11, 9.005], [3.787, 4.293, 7.382], [3.206, 10.537, 0.753], [0.95, 10.172, 2.971], [6.999, 5.265, 1.476], [3.461, 2.181, 11.004]], "Zn": [[7.442, 7.961, 8.031], [10.504, 4.675, 3.268], [3.711, 4.821, 0.908], [1.479, 1.166, 5.051], [9.775, 2.745, 5.453], [8.592, 4.365, 8.552], [2.567, 5.065, 4.48], [8.844, 1.356, 0.081], [0.565, 3.213, 10.637], [5.59, 10.056, 6.273], [6.059, 2.536, 1.651], [8.426, 0.097, 6.568], [10.543, 10.02, 8.424], [2.964, 10.512, 7.578], [4.248, 2.001, 5.827]]}}, "structure_relaxed_by_dft": {"cubic_cell_side_angstrom": 10.958, "positions_angstrom": {"O": [[2.67, 7.928, 3.843], [3.947, 2.16, 1.511], [7.031, 1.084, 0.742], [10.25, 0.386, 7.016], [2.686, 0.713, 10.661], [6.84, 3.272, 5.176], [9.122, 4.575, 4.769], [10.701, 5.008, 1.415], [6.269, 7.759, 3.665], [10.716, 0.126, 2.315], [2.93, 8.992, 10.93], [6.294, 1.629, 3.203], [9.176, 2.777, 7.406], [8.363, 1.163, 4.972], [3.718, 4.265, 5.693], [6.786, 5.825, 5.426], [7.359, 10.097, 7.669], [6.842, 9.445, 1.702], [0.462, 8.477, 2.644], [3.619, 9.549, 5.858], [4.591, 8.019, 1.711], [6.593, 8.328, 6.15], [2.259, 6.838, 1.535], [8.183, 4.709, 0.636], [9.741, 6.688, 10.535], [2.265, 10.36, 2.055], [9.306, 8.569, 8.724], [6.81, 3.948, 9.167], [0.473, 6.977, 8.482], [5.574, 4.384, 1.081], [6.829, 6.813, 1.283], [4.754, 2.376, 10.045], [1.929, 7.514, 6.31], [4.805, 10.534, 8.114], [3.932, 6.467, 10.618], [6.514, 10.084, 10.133], [4.702, 10.709, 0.984], [0.736, 2.719, 5.899], [1.078, 10.345, 4.466], [4.872, 3.0, 7.539], [1.507, 2.116, 2.13], [2.461, 3.462, 10.767], [6.68, 1.383, 8.68], [3.139, 7.678, 8.546], [10.042, 4.219, 9.865], [8.772, 6.22, 8.061], [2.356, 3.837, 7.846], [3.093, 4.209, 2.757], [3.128, 1.889, 4.165], [4.375, 5.454, 8.182], [0.582, 2.14, 8.542], [5.813, 0.869, 5.654], [1.362, 9.469, 8.112], [4.411, 7.034, 5.432], [9.507, 0.749, 9.385], [10.313, 2.623, 3.427], [5.826, 7.543, 8.964], [7.177, 4.849, 3.034], [10.3, 2.154, 0.746], [2.607, 1.323, 6.906], [0.996, 5.926, 3.759]], "Si": [[2.917, 2.593, 2.744], [10.876, 1.754, 2.205], [6.015, 7.21, 5.166], [1.564, 2.546, 7.285], [10.013, 1.599, 8.108], [9.689, 5.177, 0.193], [3.147, 8.089, 5.377], [6.288, 10.765, 8.686], [6.291, 10.589, 0.689], [5.846, 2.751, 8.868], [1.489, 7.251, 2.953], [6.162, 8.029, 2.096], [3.411, 7.632, 0.704], [7.512, 4.637, 4.603], [1.677, 7.874, 7.889], [4.441, 6.83, 9.016], [6.847, 1.698, 4.671], [9.844, 7.056, 8.95], [3.836, 4.263, 7.295], [3.134, 10.437, 0.71], [0.881, 10.053, 2.914], [6.916, 5.215, 1.476], [3.416, 2.161, 10.888]], "Zn": [[7.425, 7.928, 7.971], [10.382, 4.656, 3.242], [3.607, 4.803, 0.913], [1.507, 1.063, 5.05], [9.7, 2.716, 5.367], [8.522, 4.342, 8.441], [2.538, 5.012, 4.468], [8.722, 1.395, 0.01], [0.566, 3.181, 10.489], [5.518, 9.959, 6.223], [5.982, 2.544, 1.642], [8.422, 0.014, 6.429], [10.468, 9.996, 8.48], [2.966, 10.452, 7.605], [4.253, 2.002, 5.757]]}}, "run_times": ["melt and quench on the learned potential PET-MAD-S 1.6 (with VASP's single points, to correct its pressure), 6 runs (99 to 101 atoms): 1,530 to 3,517 s each on 16 vCPUs (AMD EPYC, Intel Xeon).", "r²SCAN+rVV10 relaxation in VASP, 6 runs (99 to 101 atoms): 817 to 1,442 s each on 16 vCPUs (AMD EPYC, Intel Xeon).", "r²SCAN response to a field in VASP, 4 runs (99 to 101 atoms): 726 to 1,351 s each on 16 vCPUs (AMD EPYC, Intel Xeon).", "r²SCAN+rVV10 force constants in VASP, 4 runs (99 to 101 atoms): 968 to 1,471 s each on 16 vCPUs (AMD EPYC, Intel Xeon).", "r²SCAN+rVV10 elastic constants in VASP, 6 runs (99 to 101 atoms): 1,432 to 2,009 s each on 16 vCPUs (AMD EPYC, Intel Xeon).", "HSE06 levels in VASP, 4 runs (99 to 101 atoms): 157 to 214 s each on 16 vCPUs (AMD EPYC, Intel Xeon).", "r²SCAN optical spectrum in VASP, 4 runs (99 to 101 atoms): 769 to 1,640 s each on 16 vCPUs (AMD EPYC, Intel Xeon)."]}